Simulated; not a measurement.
{"formula": "Pb(SH)Br", "space_group": "C2/m", "property": "Bader charges", "method": {"name": "r²SCAN+rVV10, with Bader's analysis of the density", "program": "our DFT code", "known_error": "In our tests on over 100 crystals, our DFT code's and VASP's mean charges of an element differed by 0.01 e in the median, and by about 0.3 e at most, in perchlorates, where our DFT code's match a calculation with all the electrons."}, "notes": ["A Bader charge is not an oxidation state: in a salt it's usually smaller, and in an alloy it also counts how the atoms share the space.", "Our own script averages the atoms' charges, and gives any maximum of the density on a bond between two like atoms of a non-metal or metalloid to those atoms.", "The values leave out spin–orbit coupling.", "The remaining notes are on the crystal's structure and ground state.", "Without spin–orbit coupling, the gap in r²SCAN+rVV10 of a halide of Tl or Pb is typically about 10% too narrow.", "With spin–orbit coupling a gap in r²SCAN+rVV10 is usually too narrow, so it needn't be nearer the real one than the gap without."], "values": {"mean_charges_e": {"Pb": 1.14, "H": 0.02, "S": -0.51, "Br": -0.65}, "mean_basin_volumes_Å3": {"Pb": 25.1, "H": 5.5, "S": 27.9, "Br": 34.9}}, "structure": {"cell": {"a": 11.459, "b": 4.27, "c": 8.615, "beta": 117.42}, "sites": [["Pb", "4i", 0.1787, 0, 0.2031], ["H", "4i", 0.0839, 0, 0.632], ["S", "4i", 0.1783, 0, 0.5804], ["Br", "4i", 0.4098, 0, 0.1291]], "relaxed_in": "r²SCAN+rVV10", "starting_structure": "a calculated one, made by putting other elements into a structure from the Materials Project or the Crystallography Open Database and relaxing it with the learned potential PET-OMat"}, "ground_state": {"method": "r²SCAN+rVV10", "program": "our DFT code", "energy_above_hull_meV_per_atom": 7, "magnetic_order": "none"}, "run_times": {"this_property": ["Our DFT code, r²SCAN+rVV10 single point with Bader charges (8 atoms, 240 k-points): 37 s on 4 vCPUs (Intel Xeon)."]}}